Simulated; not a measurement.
{"formula": "La6Rh3Ag", "space_group": "P2_1/m", "property": "electric field gradients and quadrupole couplings", "method": {"name": "r²SCAN", "program": "dft", "known_error": "In our tests on 74 crystals, 83 quadrupole couplings of various elements lay typically 10% from the measured ones, and within 25% four times in five, though small ones can be far off."}, "notes": ["The gradients are for atoms at rest. Vzz is the tensor's principal value of largest size. A coupling is the size of eQVzz/h, for the isotope's tabulated quadrupole moment Q (Stone, IAEA, INDC(NDS)-0833, 2021). A site's number counts its element's sites in the structure's order."], "caution": "Some of these results are doubtful; see the notes after them.", "values": {"sites": {"La1": {"Vzz_1e21_V_per_m2": 7.0, "asymmetry": 0.23, "Vzz_axis": "at 70° to its shortest bond (to Rh)", "isotope": "139La", "quadrupole_coupling_size_MHz": 34.9, "highest_NQR_line_MHz": 7.44}, "La2": {"Vzz_1e21_V_per_m2": 6.84, "asymmetry": 0.04, "Vzz_axis": "at 84° to its shortest bond (to Rh)", "isotope": "139La", "quadrupole_coupling_size_MHz": 34.1, "highest_NQR_line_MHz": 7.3}, "La3": {"Vzz_1e21_V_per_m2": 5.82, "asymmetry": 0.54, "Vzz_axis": "at 19° to its shortest bond (to Rh)", "isotope": "139La", "quadrupole_coupling_size_MHz": 29.0, "highest_NQR_line_MHz": 6.03}, "La4": {"Vzz_1e21_V_per_m2": 3.7, "asymmetry": 0.64, "Vzz_axis": "along b", "isotope": "139La", "quadrupole_coupling_size_MHz": 18.5, "highest_NQR_line_MHz": 3.78}, "La5": {"Vzz_1e21_V_per_m2": 5.26, "asymmetry": 0.6, "Vzz_axis": "at 88° to its shortest bond (to Rh)", "isotope": "139La", "quadrupole_coupling_size_MHz": 26.2, "highest_NQR_line_MHz": 5.41}, "La6": {"Vzz_1e21_V_per_m2": -1.53, "asymmetry": 0.46, "Vzz_axis": "at 60° to its shortest bond (to Rh)", "isotope": "139La", "quadrupole_coupling_size_MHz": 7.61, "highest_NQR_line_MHz": 1.6}, "Rh1": {"Vzz_1e21_V_per_m2": -9.4, "asymmetry": 0.4}, "Rh2": {"Vzz_1e21_V_per_m2": -5.08, "asymmetry": 0.81}, "Rh3": {"Vzz_1e21_V_per_m2": -6.68, "asymmetry": 0.47}, "Ag": {"Vzz_1e21_V_per_m2": -4.39, "asymmetry": 0.61}}}, "structure": {"cell": {"a": 12.169, "b": 4.221, "c": 12.478, "beta": 110.37}, "sites": [["La", "2e", 0.0433, 0.25, 0.3746], ["La", "2e", 0.2437, 0.25, 0.7877], ["La", "2e", 0.4077, 0.25, 0.5676], ["La", "2e", 0.4433, 0.25, 0.1064], ["La", "2e", 0.7399, 0.25, 0.733], ["La", "2e", 0.9048, 0.25, 0.0506], ["Rh", "2e", 0.0008, 0.25, 0.7942], ["Rh", "2e", 0.4205, 0.25, 0.3403], ["Rh", "2e", 0.6674, 0.25, 0.0487], ["Ag", "2e", 0.7991, 0.25, 0.4343]], "relaxed_in": "r²SCAN", "starting_structure": "a calculated one from the Alexandria database"}, "ground_state": {"method": "r²SCAN", "program": "dft", "energy_above_hull_meV_per_atom": 17, "magnetic_order": "none"}, "notes_on_the_results": {"notes": ["At La6, a coarser mesh of k-points changes the gradient by 7%.", "At Rh1, Rh2, Rh3 and Ag, a coarser mesh of k-points may change the gradient by up to a quarter, or by 0.04 × 10²¹ V/m² where it is small.", "Where the asymmetry is near 1, Vzz's sign and axis say little."]}, "run_times": {"this_property": ["r²SCAN single point with electric field gradients, 2 runs (20 atoms): 37 s (320 k-points) and 40 s (144 k-points) on 16 vCPUs."]}}